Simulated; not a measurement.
{"fragment": "MoOBr", "formula": "MoOBr", "face": "hexagonal MoSi₂(10-11)", "about": "Part of a network of reactions for the thermal atomic layer deposition of MoSi2 on itself. The slab was cut from the crystal at rev-vdW-DF2's lattice (a = 4.612, c = 6.600 Å), and is 6.8 Å thick, with its lowest 45% of atoms held and Si outermost. In rev-vdW-DF2 it had the lowest surface energy, by only 0.7%, of 24 endings of 6 low-index faces that aren't polar, each in its smallest cell, at chemical potentials midway between those of the film's equilibria with its two neighbouring solids. In rev-vdW-DF2's tests of this slab with Cl, CO and an adatom, a finer k-mesh than the energies' moved an energy of adsorption by up to 0.02 eV (1.5%), a wider cell (where the site was the same) by 0.02 eV (1.3%), and more held layers by 0.03 eV (2.0%), where the percentages are of those energies' mean size. The solid MoSi2 of a cycle's reactions is the usual form, against which this one's static energy is +0.028 eV an atom in rev-vdW-DF2. The film is taken to be this form of the crystal, though it may grow in another, or be amorphous.", "method": "Plane-wave PAW DFT. rev-vdW-DF2 made the structures and vibrations, from starts that learned potentials proposed, and r²SCAN+rVV10, optB88-vdW and RPBE are single points on those structures. optB88-vdW is close kin to rev-vdW-DF2, so their agreement shows little, and RPBE has no dispersion, so it binds large fragments too weakly. A star marks what is adsorbed. Each fragment is alone in its cell on a clean face, where a film that grows is crowded and rough. Energies are electronic, with no zero-point energy unless they say so. The slab is Mo18Si42, with its lowest 27 atoms held, in a cell of 1.07 nm² by 22.5 Å, with a dipole correction. Its k-mesh is 2×2 shifted for structures and 3×3 for energies, which are extrapolated from a Gaussian smearing of 0.2 eV. Each energy had a search for lower electronic states. rev-vdW-DF2's also tested for a magnet, and the other methods have spin only where it found one. Free molecules and solids were relaxed in rev-vdW-DF2 too, in cells and meshes of their own, and each method has one cutoff for them and the slab. Atoms count as bonded within 1.22 times the sum of their covalent radii plus 0.1 Å, and hollows of different stacking aren't told apart. Wavenumbers are with the slab held still, so by the reduced mass the stretch of a bond to one of its atoms is too low, by up to about half where that atom is much the lighter.", "search": "The learned potential PET-MAD relaxed 112 starts, which were made by docking it at random sites. It then tried 64 changes to the lowest. Another learned potential relaxed 144 more starts. DFT relaxed 5 of the proposed structures.", "known_errors": ["Against 9 binding energies of H, O and small molecules on Ru, Rh and Ir, derived from measurements, the mean absolute error was 0.33 eV (29% of the mean size) in rev-vdW-DF2, 0.49 (43%) in r²SCAN+rVV10, 0.33 (29%) in optB88-vdW and 0.29 (25%) in RPBE. In rev-vdW-DF2, all of them were too strong. RPBE's error is mostly that of NH₃ and two alkanes, which it binds too weakly or not at all. In rev-vdW-DF2, 7 differences between them of over 0.2 eV (0.61 on average) were 25% off, and 100% had the right sign. So rev-vdW-DF2 missed our pass mark (0.2 eV and 25%, with differences under 50% off and 85% right in sign). Trends between faces are barely tested. No measured case had a halogen, a precursor or a large ligand, or was on Mo or a compound.", "In all 26 whole reactions that were checked against tabulated enthalpies (of metal halides, carbonyls and RuO₄), all four methods put the way from the gaseous precursor to the film too far uphill, by a mean 1.6 to 1.9 eV a molecule (47% to 57% of the mean size). Their spread doesn't show this error, and how it's shared among the steps is unknown.", "A random 75 early fragments were searched again, about three times as hard and from another seed. In rev-vdW-DF2 that found a state over 0.1 eV lower (3% of a mean formation energy) in 6 of them, by at most 0.8 eV. The larger ones among them had had about 50 to 65 starts on PET-MAD, where later ones have 112."], "first_starts_that_became_something_else_on_PET-MAD": {"MoO* + Br*": 4, "MoBr* + O*": 4}, "adsorption_energy_eV": {"reaction": "MoOBr(g) → MoOBr*", "unpaired_electrons_in_the_gas": 3, "rev-vdW-DF2": -5.55, "r²SCAN+rVV10": -5.43, "optB88-vdW": -5.51, "RPBE": -3.98, "range": "1.57 eV, 31% of their mean size (0.12 eV without RPBE)", "signs": "agree"}, "formation_energy_eV": {"reaction": "Mo(solid) + HBr(g) + H2O(g) → MoOBr* + 1.5 H2(g)", "rev-vdW-DF2": -2.16, "r²SCAN+rVV10": -2.23, "optB88-vdW": -2.41, "RPBE": -1.31, "range": "1.10 eV, 54% of their mean size (0.25 eV without RPBE)", "signs": "agree"}, "desorption": {"about": "Whole, by detailed balance with an ideal gas, assuming that every collision sticks with no barrier, on 15 sites a nm². It may react sooner. The adsorbate's atoms vibrate harmonically on a rigid slab, with imaginary modes and those under 50 cm⁻¹ raised to that, which understates the entropy of what is loosely bound.", "°C": [200, 300, 400], "rev-vdW-DF2_zero_point_change_on_adsorbing_eV": 0.05, "free_energy_of_adsorption_at_10_Pa_eV": {"rev-vdW-DF2": [-4.02, -3.71, -3.41], "r²SCAN+rVV10": [-3.89, -3.58, -3.28], "optB88-vdW": [-3.98, -3.67, -3.37], "RPBE": [-2.45, -2.14, -1.84]}, "log10_rate_constant_per_s": {"rev-vdW-DF2": [-39.0, -28.9, -21.8], "r²SCAN+rVV10": [-37.7, -27.8, -20.9], "optB88-vdW": [-38.6, -28.6, -21.5], "RPBE": [-22.3, -15.1, -10.1], "range": [16.7, 13.8, 11.7], "range_without_RPBE": [1.3, 1.1, 0.9]}}, "in_rev-vdW-DF2": {"bonded": "Mo to 2 Mo and 3 Si; Br to 1 Si; O to 1 Mo and 1 Si", "bonds_to_the_slab_Å": {"Mo1–Mo(s)": [2.39, 2.76], "Mo1–Si(s)": [2.41, 2.65, 3.07], "Br2–Si(s)": [2.62], "O3–Si(s)": [1.7], "O3–Mo(s)": [2.17]}, "own_bonds_Å": {"Mo1–Br2": 2.62, "Mo1–O3": 2.09}, "bader_charge_e": -1.21, "bader_charges_e": {"Mo1": 0.66, "Br2": -0.49, "O3": -1.38}, "work_function_eV": {"clean": 5.07, "with_it": 4.9}, "d_band_centre_of_the_bonded_atoms_when_clean_eV": -0.19, "largest_move_of_a_slab_atom_Å": 0.49, "wavenumbers_cm-1": "63 79 129 170 194 246 332 364 607", "poses_and_their_eV_above_it_on_the_structures_mesh": [["Mo to 2 Mo and 3 Si; Br to 1 Si; O to 1 Mo and 1 Si", 0.0], ["Mo to 2 Mo and 3 Si; O to 1 Mo and 1 Si", 0.14], ["Mo to 1 Mo and 3 Si; O to 1 Mo and 1 Si", 0.2], ["Mo to 1 Mo and 4 Si; O to 1 Si", 0.5]], "structure_Å": "Mo1 0.00 0.00 0.55; Br2 -1.14 -1.86 1.99; O3 -1.90 0.86 0.55; Mo(s) 0.29 -0.95 -1.62; Mo(s) -1.03 1.93 -1.13; Si(s) -1.85 -2.21 -0.51; Si(s) 1.54 1.62 -0.37; Si(s) 2.37 -1.13 0.19; Si(s) -3.48 0.42 0.10"}, "run_times": ["a search for a fragment's poses with the learned potential PET-MAD (63 atoms): 453 s on 16 vCPUs (AMD EPYC).", "relaxations with a learned potential, and not DFT (63 atoms): 26 s on one shared H100.", "rev-vdW-DF2 relaxation of a slab, 6 runs (60 to 63 atoms): 35 to 240 s each on 16 vCPUs (AMD EPYC, Intel Xeon).", "rev-vdW-DF2 single point on a slab, with a search for lower electronic states, 3 runs (60 to 63 atoms): 17 to 466 s each on 16 vCPUs (AMD EPYC, Intel Xeon).", "r²SCAN+rVV10 single point on a slab, with a search for lower electronic states, 2 runs (60 to 63 atoms): 57 to 61 s each on 16 vCPUs (AMD EPYC).", "optB88-vdW single point on a slab, with a search for lower electronic states, 2 runs (60 to 63 atoms): 29 to 101 s each on 16 vCPUs (AMD EPYC, Intel Xeon).", "RPBE single point on a slab, with a search for lower electronic states, 2 runs (60 to 63 atoms): 24 to 34 s each on 16 vCPUs (Intel Xeon).", "rev-vdW-DF2 force constants of an adsorbate by finite differences in the DFT code (63 atoms): 174 s on 16 vCPUs (AMD EPYC)."]}